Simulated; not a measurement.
{"formula": "BaAg2GeSe4", "space_group": "I222", "property": "Seebeck coefficient against doping and temperature", "of": {"carriers": "holes"}, "method": {"name": "Boltzmann equation at a constant relaxation time, on HSE06's bands with spin–orbit coupling, as our own script fitted them to its levels and r²SCAN's", "program": "The DFT code and BoltzTraP2 26.3.1", "known_error": "In our tests on 16 doped crystals with gaps under 1 eV in r²SCAN, it missed 66 measured coefficients by 20 μV/K in the median, and nine in ten by under 70."}, "notes": ["BoltzTraP2 interpolated the bands from 108 k-points that symmetry leaves distinct, and misses further points near the edges by about 1 meV.", "Each mass is that of one parabolic band with as many holes and the same conductivity or Seebeck coefficient.", "The values without an axis are for grains of all orientations side by side.", "While one sign of carrier conducts, the coefficient depends on how the relaxation time changes with energy, and not on its length. The second set of values has scattering in proportion to the density of states, which in doped crystals missed measurements by more, nearly always falling short, and sometimes had the wrong sign.", "The highest power factor is sought among the dopings of 10¹⁷ to 10²¹ per cm³ that give the coefficient the carriers' own sign, and leave the Fermi level within 0.5 eV of the gap.", "Doping only moves the Fermi level in the static crystal's bands, which is crude at 10²¹ per cm³. Phonon drag and polarons are left out, and whether the crystal can be so doped or so heated isn't calculated.", "The remaining notes are on the crystal's structure and ground state.", "r²SCAN+rVV10 puts Cu's and Ag's filled d levels too high, so such a compound's gap is typically 0.6 to 1.1 eV too narrow, and can close."], "caution": "Some of these results are doubtful; see the notes after them.", "structure": {"cell": {"a": 7.05, "b": 7.276, "c": 8.221}, "sites": [["Ag", "4i", 0, 0, 0.3148], ["Ba", "2b", 0.5, 0, 0], ["Ge", "2d", 0, 0.5, 0], ["Se", "8k", 0.1927, 0.3081, 0.8377]], "relaxed_in": "r²SCAN+rVV10", "starting_structure": "a measured one from the Crystallography Open Database"}, "values": {"net_doping_per_cm3": [1e+18, 1e+19, 1e+20, 1e+21], "seebeck_coefficient_microvolt_per_K": {"300 K": [366, 179, 53, null], "600 K": [457, 263, 101, null], "900 K": [499, 316, 140, null]}, "seebeck_coefficient_with_scattering_by_density_of_states_microvolt_per_K": {"300 K": [315, 136, 29, null], "600 K": [405, 213, 61, null], "900 K": [448, 261, 90, null]}, "seebeck_coefficient_by_axis_microvolt_per_K": {"a": {"300 K": [366, 179, 53, null], "600 K": [457, 264, 101, null], "900 K": [500, 317, 141, null]}, "b": {"300 K": [366, 180, 53, null], "600 K": [458, 264, 101, null], "900 K": [502, 316, 139, null]}, "c": {"300 K": [364, 178, 53, null], "600 K": [456, 262, 100, null], "900 K": [491, 315, 140, null]}}, "conductivity_over_relaxation_time_1e18_per_ohm_m_s": {"300 K": [0.077, 0.76, 6.9, null], "600 K": [0.073, 0.73, 6.7, null], "900 K": [0.071, 0.69, 6.4, null]}, "conductivity_over_relaxation_time_by_axis_1e18_per_ohm_m_s": {"a": {"300 K": [0.093, 0.91, 8.3, null], "600 K": [0.088, 0.87, 8.1, null], "900 K": [0.085, 0.83, 7.8, null]}, "b": {"300 K": [0.091, 0.9, 8.2, null], "600 K": [0.087, 0.86, 8.0, null], "900 K": [0.084, 0.82, 7.6, null]}, "c": {"300 K": [0.048, 0.47, 4.2, null], "600 K": [0.045, 0.45, 4.1, null], "900 K": [0.043, 0.42, 3.9, null]}}, "undoped_seebeck_coefficient_microvolt_per_K": {"600 K": 9, "900 K": -4}, "undoped_seebeck_coefficient_with_scattering_by_density_of_states_microvolt_per_K": {"600 K": 194, "900 K": 155}, "undoped_seebeck_coefficient_by_axis_microvolt_per_K": {"a": {"600 K": 60, "900 K": 16}, "b": {"600 K": 162, "900 K": 110}, "c": {"600 K": -252, "900 K": -180}}, "undoped_conductivity_over_relaxation_time_1e18_per_ohm_m_s": {"600 K": 0.00033, "900 K": 0.013}, "undoped_conductivity_over_relaxation_time_by_axis_1e18_per_ohm_m_s": {"a": {"600 K": 0.00038, "900 K": 0.015}, "b": {"600 K": 0.00034, "900 K": 0.013}, "c": {"600 K": 0.00027, "900 K": 0.01}}, "undoped_carriers_of_each_sign_per_cm3": {"600 K": 2300000000000000.0, "900 K": 9.4e+16}, "fermi_level_below_the_valence_band_top_eV": {"300 K": [-0.04, 0.03, 0.2, null], "600 K": [-0.14, -0.02, 0.18, null], "900 K": [-0.27, -0.08, 0.16, null]}, "conductivity_mass_in_electron_masses": {"300 K": [0.37, 0.37, 0.41, null], "600 K": [0.38, 0.39, 0.42, null], "900 K": [0.41, 0.41, 0.44, null]}, "seebeck_mass_in_electron_masses": {"300 K": [0.37, 0.37, 0.39, null], "600 K": [0.38, 0.38, 0.39, null], "900 K": [0.39, 0.39, 0.4, null]}, "highest_power_factor_over_relaxation_time_1e10_W_per_m_K2_s": {"300 K": 2.6, "600 K": 7.1, "900 K": 13}, "doping_at_that_power_factor_per_cm3": {"300 K": 2e+19, "600 K": 6e+19, "900 K": 1e+20}, "seebeck_coefficient_at_that_power_factor_microvolt_per_K": {"300 K": 129, "600 K": 135, "900 K": 138}, "gap_of_these_bands_eV": 0.93}, "ground_state": {"method": "r²SCAN+rVV10", "program": "dft", "energy_above_hull_meV_per_atom": 0, "magnetic_order": "none"}, "notes_on_the_results": {"notes": ["The bands are r²SCAN's, corrected by a fit to HSE06's own levels at 37 k-points. Near the edges the fit misses a point that is left out of it by about 1 meV, on average.", "The bands have a gap of 0.93 eV, against a gap of 0.42 eV in r²SCAN with spin–orbit coupling. HSE06 was made self-consistent on a thin k-mesh, which can widen a narrow gap by about 0.05 eV.", "Within 0.3 eV of their top, the valence bands have maxima at the zone-boundary point k = (0, 0, 1) (one valley). Here k is in the reciprocal axes of the conventional cell. Valleys with a barrier of under 15 meV between them count as one.", "The undoped crystal's own electrons and holes change the coefficient by 10 μV/K or more up to 10¹⁸ per cm³ at 900 K, and the second set's often at heavier doping and lower temperature too. Those values hang on the gap, and on giving electrons and holes the same relaxation time.", "The undoped values hang on the gap, and the coefficient above all on the assumption that electrons and holes have the same relaxation time. At 900 K the two sets disagree even in its sign, so the bands alone don't settle it. At 600 and 900 K they hold only for a perfect crystal, since a real one's defects can outnumber so few carriers. At 300 K the gap is too wide for the sums to give them.", "A null Seebeck coefficient at one doping is where the Fermi level would lie over 0.5 eV beyond the gap, which wasn't calculated."]}, "run_times": {"this_property": ["r²SCAN single point, 2 runs (8 atoms): 8 s (4×4×4 k-mesh) and 15 s (192 k-points) on 4 vCPUs (AMD EPYC).", "r²SCAN single point with band energies, 2 runs (8 atoms, 108 k-points): 12 s (bands at 4 k-points) and 30 s (bands at 95 k-points) on 4 vCPUs (AMD EPYC).", "r²SCAN+SOC single point with band energies, 5 runs (8 atoms, 96 k-points): from 16 s (bands at 6 k-points) to 35 s (bands at 57 k-points) on 16 vCPUs (AMD EPYC), summing to 2.0 min.", "Gaussian-process model of a hybrid's correction to the bands, 3 runs: 1 s each on 4 vCPUs (Intel Xeon), summing to 3 s.", "HSE06+SOC single point with band energies, 2 runs (8 atoms, 16 k-points, light settings): 3.3 min (bands at 13 k-points) and 3.6 min (bands at 18 k-points) on 16 vCPUs (AMD EPYC).", "BoltzTraP2, band interpolation and Boltzmann transport (8 atoms, 4 bands, 108 irreducible k-points): 6 s on 4 vCPUs (Intel Xeon).", "BoltzTraP2, band interpolation and search for valleys (8 atoms, 4 bands, 108 irreducible k-points): 6 s on 4 vCPUs (Intel Xeon).", "Together these used 2.5 vCPU-hours."]}}